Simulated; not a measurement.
{"formula": "Ti7VN8", "space_group": "Fm-3m", "property": "optical response and colour of a metal", "method": {"name": "r²SCAN", "program": "dft", "known_error": "In our tests on 21 metals, its reflectance near 633 nm missed the measured one by 4 percentage points in the median, but by 19 to 28 in copper, TiN and AuAl₂, and in an earlier test by 38 in VN."}, "notes": ["The spectrum is that of independent particles, without local fields or spin–orbit coupling. The free electrons' damping isn't calculated, but taken as 0.1 eV. The transitions between bands are smeared by 0.1 eV, and their lifetimes, which would smooth peaks and dips, are left out.", "A reflectance is a flat surface's at normal incidence, and the colour is that of its mirror reflection in daylight. They and ε are means over polarisations. The film is free-standing and has that mean ε, and the sunlight is AM1.5G. The sphere is far smaller than the wavelength, and a value for a range is a mean over photon energy. The dip is the lowest clear local minimum from 390 to 750 nm, and its place is only rough.", "These are the figures of the magnetic order that is given, and can change much with that order. The plasma energy and colour can be far off if the moments are false.", "The lowest plasmon is taken as the first energy at which ε₁ rises through zero with an ε₂ under 2, or under 5 if that zero is sharp. The strongest peak of energy loss can lie far higher.", "The remaining notes are on the crystal's structure and ground state.", "r²SCAN can give a metal moments that are too large, or that the real one lacks, and can choose the wrong order."], "values": {"unscreened_plasma_energy_of_free_electrons_eV": 4.97, "lowest_plasmon_eV": 2.79, "interband_onset_eV": null, "width_of_clear_window_above_plasmon_eV": 0.0, "reflectance_percent": {"450 nm": 26, "550 nm": 68, "633 nm": 75, "650 nm": 76}, "permittivity_at_633_nm": {"ε1": -11, "ε2": 6.3}, "dip_in_reflectance": {"wavelength_nm": 420, "reflectance_percent": 16}, "interband_ε2": {"0.5 eV": 84, "0.75 eV": 49, "1 eV": 38, "1.25 eV": 16, "1.5 eV": 11, "2 eV": 5.6, "3 eV": 3.0, "5 eV": 6.7}, "plasmonic_quality_−ε1/ε2_at_633_nm": 1.7, "colour_CIELAB": {"L*": 85, "a*": -6, "b*": 39, "C*": 40}, "sunlight_absorbed_by_an_opaque_piece_percent": 30, "daylight_through_a_10_nm_film_percent": 58, "absorption_of_a_small_sphere_in_water_um2_per_um3": {"400 to 700 nm": 40, "700 to 1350 nm": 3.4}, "mean_interband_ε2_from_800_to_2500_nm": 36}, "structure": {"cell": {"a": 8.452}, "sites": [["Ti", "4a", 0, 0, 0], ["Ti", "24d", 0, 0.25, 0.25], ["V", "4b", 0.5, 0.5, 0.5], ["N", "8c", 0.25, 0.25, 0.25], ["N", "24e", 0.249, 0, 0]], "relaxed_in": "r²SCAN", "starting_structure": "an ordered model of a disordered alloy, made by putting other elements into a structure from the Materials Project or the Crystallography Open Database and relaxing it with the learned potential PET-OMat"}, "ground_state": {"method": "r²SCAN", "program": "dft", "energy_above_hull_meV_per_atom": 5, "magnetic_order": "ferrimagnetic"}, "notes_on_the_results": {"notes": ["With the transitions between bands, the lowest plasmon lies at 2.79 eV, where the mean ε₁ rises through zero and ε₂, with the free electrons' part, is 2.7. With such a loss a zero counts only if its width is under a fifth of its energy, and this one's width is 0.53 eV.", "Up to 8 eV, the mean ε₂ of the transitions between bands has a local peak of 9.5 at 6.9 eV. It is already over 1 at 0.3 eV, the lowest energy that is looked at, so no onset is given. It is over 1 at the plasmon, so no clear window, in which it would stay under 1, opens there.", "Between 0.5 and 5 eV, a small sphere of it in water absorbs with its most prominent peak at 2.50 eV, where its cross-section for each volume is 80 μm² per μm³ and ε is −3.0 + 3.3i. The sphere's plasmon needs ε₁ near −3.5 and a small ε₂."]}, "run_times": {"this_property": ["r²SCAN single point with independent-particle optics (16 atoms, 11×11×11 k-mesh, 93 empty bands, spin-polarised): 15 min on 16 vCPUs (AMD EPYC)."]}}